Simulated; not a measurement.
{"formula": "C8H10Br2MnN4O2", "space_group": "C2/c", "property": "magnetic ordering temperature, exchange couplings and magnons", "method": {"name": "r²SCAN+rVV10 fit to collinear orders' energies, with a classical Monte Carlo", "program": "The DFT code and UppASD 6.0.2", "known_error": "On insulators in our tests, it came within a quarter of the measured ordering temperature for 8 of 17, and was mostly too high."}, "notes": ["The couplings are from the energies of collinear orders, with the relaxed crystal held. 11 runs were made, in cells of up to 108 atoms. The k-meshes have 12 to 24 points.", "The magnons are from linear spin-wave theory without anisotropy.", "The Curie–Weiss temperature is much rougher than an ordering temperature, and can have the wrong sign where couplings compete.", "A coupling's neighbours are the number of such pairs that an atom of its first site has, on average.", "With the same couplings, quantum spins S would have mean-field and Curie–Weiss temperatures (S + 1)/S times as large as these classical ones.", "For Cr, Mn, Fe and Ni, r²SCAN's couplings are about 1.2 to 2.2 times too strong (judging by Alaei et al., arXiv:2504.15764). Classical spins order too low, which partly hides that in the temperature.", "The remaining notes are on the crystal's structure and ground state.", "Without a U, the gap in r²SCAN+rVV10 of a compound with moments on an open d shell can be several times too narrow.", "r²SCAN+rVV10 can choose the wrong magnetic order, or give one to a crystal that really has none."], "values": {"neel_temperature_K": 6.3, "mean_field_temperature_K": 17, "curie_weiss_temperature_K": -17, "model_keeps_the_order": true, "magnon_bandwidth_meV": 1.8, "fastest_magnon_speed_km_per_s": 1.3, "slowest_magnon_speed_km_per_s": 0.33, "mean_spins_with_what_they_induce_μB": {"Mn": 5.0}, "chief_couplings": [{"pair": "Mn–Mn", "distance_Å": 6.05, "neighbours": 2, "spins": "opposed", "J_meV": -2.04}, {"pair": "Mn–Mn", "distance_Å": 6.89, "neighbours": 2, "spins": "opposed", "J_meV": -0.11}, {"pair": "Mn–Mn", "distance_Å": 7.41, "neighbours": 2, "spins": "opposed", "J_meV": -0.06}, {"pair": "Mn–Mn", "distance_Å": 8.11, "neighbours": 2, "spins": "parallel", "J_meV": 0.01}]}, "structure": {"cell": {"a": 17.732, "b": 8.111, "c": 10.029, "beta": 123.63}, "sites": [["Mn", "4e", 0, 0.2083, 0.25], ["C", "8f", 0.044, 0.0356, 0.0242], ["C", "8f", 0.1607, 0.209, 0.1869], ["C", "8f", 0.1618, 0.0445, 0.9936], ["C", "8f", 0.2051, 0.1594, 0.1155], ["O", "8f", 0.0779, 0.2575, 0.7104], ["N", "8f", 0.0807, 0.0167, 0.4469], ["N", "8f", 0.0805, 0.146, 0.143], ["H", "8f", 0.0742, 0.3382, 0.7781], ["H", "8f", 0.0806, 0.3246, 0.6327], ["H", "8f", 0.1892, 0.2994, 0.2826], ["H", "8f", 0.1924, -0.0006, 0.9324], ["H", "8f", 0.2286, 0.2924, 0.8453], ["Br", "8f", 0.1172, 0.4244, 0.4526]], "relaxed_in": "r²SCAN+rVV10", "starting_structure": "a measured one from the Crystallography Open Database"}, "ground_state": {"method": "r²SCAN+rVV10", "program": "dft", "energy_above_hull_meV_per_atom": 198, "magnetic_order": "antiferromagnetic"}, "notes_on_the_results": {"notes": ["They are fitted to E = −Σ J e·e over pairs of unit vectors, so a positive J favours parallel spins. There are 4 couplings, out to 8.1 Å, which take in those of longer bonds. The fit misses the energies by 0.00 meV per spin, where those energies span 4.4 meV per spin.", "All of one atom's couplings add up to: Mn +4.44 meV. In such a sum each counts as positive where it favours this order. In the model, parallel spins lie 4.4 meV per spin above this order, with the structure held.", "In the model this order is stable against every small turn, so no spiral, canting or other order lies lower."]}, "run_times": {"this_property": ["r²SCAN+rVV10 single point, 11 runs (spin-polarised): from 14 s (54 atoms, 24 k-points) to 37 s (108 atoms, 12 k-points) on 16 vCPUs (AMD EPYC), summing to 5.0 min.", "UppASD, classical Heisenberg Monte Carlo temperature scan with the model's ground state and spin waves (2 spins and 8 couplings per cell, supercells of some thousands of spins): 15 s on 16 vCPUs (Intel Xeon).", "Together these used 85 vCPU-minutes."]}}